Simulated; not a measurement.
{"formula": "Zn4Si2O7(OH)2·H2O", "space_group": "Imm2", "property": "the elastic constants, and the bulk, shear and Young's moduli", "method": {"name": "small strains, starting from the crystal as relaxed in PBE", "program": "our DFT code", "run_in": "PBE", "as_run": ["Our DFT code strained the relaxed crystal, in PBE."], "in_general": "The cell is strained slightly along each independent direction, its atoms are relaxed, and the elastic constants are read from the stresses, in the ground state's own method and magnetic order. The moduli are Hill's means for a dense polycrystal at 0 K. They say how a perfect crystal gives at first, and nothing of when it yields or breaks. Our DFT code, VASP or ABINIT gives the forces and stresses, and our own scripts fit the constants to them. Outside our DFT code they also relax the atoms, and they correct VASP's stress for its cutoff."}, "notes": ["Our DFT code strained the relaxed crystal, in PBE."], "caution": "Some of these results are doubtful; see the notes after them.", "structure": {"cell": {"a": 8.538, "b": 10.846, "c": 5.166}, "sites": [["Zn", "8e", 0.2024, 0.163, 0], ["H", "4c", 0.3755, 0, 0.1701], ["H", "4c", 0.4117, 0, 0.6473], ["Si", "4d", 0, 0.1466, 0.5067], ["O", "2a", 0, 0, 0.5889], ["O", "2b", 0, 0.5, 0.0265], ["O", "4c", 0.3027, 0, 0.0244], ["O", "4d", 0, 0.1669, 0.1928], ["O", "8e", 0.1592, 0.2058, 0.6348]], "relaxed_in": "PBE", "starting_structure": "a measured one from the Crystallography Open Database"}, "values": {"bulk_modulus_in_GPa": null, "shear_modulus_in_GPa": null, "Young's_modulus_in_GPa": null}, "notes_on_the_results": {"notes": ["Stiffness: a strain of about 1% moves atoms by up to 0.20 Å, too far for the stresses to be taken as linear in it, so there are no reliable elastic constants. The crystal is very soft along that motion, or unstable. Atoms of the site H1 move furthest, one of them roughly along [10−2], under the strain ε₂ = −1%, ε₅ = +1.5% (x along a and y in the plane of a and b).", "A linear fit to the stresses all the same gives, in GPa, C₁₁ = 106, C₁₂ = 75.7, C₁₃ = 48.4, C₂₂ = 137, C₂₃ = 49.2, C₃₃ = 111, C₄₄ = 17.1, C₅₅ = 19.5, C₆₆ = 23.3 (atoms relaxed under strains of about 1%, x along a and y in the plane of a and b). Hill's mean of those gives a bulk modulus of 76.6 GPa and a shear modulus of 23.1 GPa. These numbers may be far off, and don't count as results."]}, "run_times": {"this_calculation": ["Our DFT code, PBE relaxation in a fixed cell for the elastic constants, 6 runs (20 atoms, 96 k-points): from 25 s (7 steps) to 44 s (12 steps) on 16 vCPUs (AMD EPYC), summing to 3.2 min."]}}